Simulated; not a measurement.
{"formula": "Y5Sb4S", "space_group": "I4/m", "property": "surface energy and work function", "of": {"face": "(1 0 0)", "terminations": ["YS, with YSb at 0.93 Å beneath it as cut", "YSb, with Sb at 0.98 Å beneath it as cut"]}, "method": {"name": "r²SCAN+rVV10 on a slab", "program": "dft", "known_error": "In our r²SCAN tests, work functions were 0.2 eV too low on average and up to 0.7 (37 faces of 16 crystals), and five elements' mean surface energies within 21% of measurement; compounds' are untested."}, "notes": ["The surface stress is rough: in our test on one face of a metal, it went from 0.8 to 1.9 N/m with the mesh and the thickness.", "The cut breaks 10.3 Y–Sb (3.02 to 3.09 Å) and 3.4 Y–S (2.92 Å) bonds per nm², for the two new faces together.", "The slab's two sides differ, so its energy and stress are their means, and any pair of numbers is in the order of the terminations.", "The slab is bare and stoichiometric. A learned potential (PET-OMat) chose its cut and starting positions, from which r²SCAN+rVV10 relaxed it, with its middle held. A reconstruction may have been missed, and no other thickness was tried.", "The values leave out spin–orbit coupling."], "structure": {"cell": {"a": 9.569, "c": 6.084}, "sites": [["Y", "2a", 0, 0, 0], ["Y", "8h", 0.2115, 0.4015, 0], ["Sb", "8h", 0.0954, 0.6989, 0], ["S", "2b", 0, 0, 0.5]], "relaxed_in": "r²SCAN+rVV10", "starting_structure": "a calculated one from the Alexandria database", "slab": {"atoms": 30, "thickness_A": 14.4, "surface_cell": {"a": 6.08, "b": 9.57, "gamma": 90.0}}}, "values": {"mean_surface_energy_J_per_m2": 0.98, "work_function_eV": [2.78, 3.89], "mean_tensile_surface_stress_averaged_over_directions_N_per_m": 0.6, "outer_atoms_move_out_from_slab_middle_A": [{"Y": -0.24, "S": -0.15}, {"Y": -0.15, "Sb": 0.14}]}, "ground_state": {"method": "r²SCAN+rVV10", "program": "dft", "energy_above_hull_meV_per_atom": 23, "magnetic_order": "none"}, "notes_on_the_results": {"notes": ["Another cut of this face gives 0.96 J/m²."]}, "run_times": {"this_property": ["The learned potential PET-OMat, first guess at the structure, which DFT may not use (10 atoms): 16 s on 4 vCPUs (Intel Xeon).", "The learned potential PET-OMat, screening and relaxations of candidate slabs, 3 runs (at most 112 atoms): from 41 s (1 face) to 4.9 min (14 faces) on 16 vCPUs (AMD EPYC), summing to 6.8 min.", "r²SCAN+rVV10 relaxation in a fixed cell, 5 runs (cell with vacuum): from 29 s (40 atoms, 16 k-points, 5 steps) to 2.3 min (60 atoms, 12 k-points, 4 steps) on 16 vCPUs, summing to 6.0 min.", "r²SCAN+rVV10 single point (40 atoms, 36 k-points, cell with vacuum): 4 s on one H100 GPU.", "r²SCAN+rVV10 single point, 8 runs: from 30 s (20 atoms, 81 k-points, cell with vacuum) to 2.7 min (60 atoms, 27 k-points, cell with vacuum) on 16 vCPUs (Intel Xeon), summing to 9.4 min.", "Together these used 6.0 vCPU-hours and 4 s of an H100.", "These runs were for 5 cuts of its faces together."]}}